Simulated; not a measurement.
{"formula": "RbTiBr3", "space_group": "P-1", "property": "magnetic ordering temperature, exchange couplings and magnons", "method": {"name": "r²SCAN+U+rVV10 (U = 1.4 eV on Ti) fit to collinear orders' energies, with a classical Monte Carlo", "program": "The DFT code and UppASD 6.0.2", "known_error": "On oxides and fluorides with a U it was mostly too low, and came within a quarter of the measured ordering temperature for 7 of 9 in our first test but only 1 of 11 in a second, where it gave 0.1 to 2 times the measured one, and it was far too high for a ferromagnetic iodide."}, "notes": ["The couplings are from the energies of collinear orders, with the relaxed crystal held. 14 runs were made, in cells of up to 40 atoms. The k-meshes have 8 to 18 points.", "The magnons are from linear spin-wave theory without anisotropy.", "The Curie–Weiss temperature is much rougher than an ordering temperature, and can have the wrong sign where couplings compete.", "A coupling's neighbours are the number of such pairs that an atom of its first site has, on average.", "With the same couplings, quantum spins S would have mean-field and Curie–Weiss temperatures (S + 1)/S times as large as these classical ones.", "With a U the couplings and magnons may still be too strong. Classical spins order too low, which can hide that in the temperature.", "An element's sites are numbered as they come in the structure.", "The remaining notes are on the crystal's structure and ground state.", "In our tests on five chlorides and bromides, the gap in r²SCAN with a U was up to 1.5 eV too narrow.", "r²SCAN+U+rVV10 can choose the wrong magnetic order, or give one to a crystal that really has none.", "With a U, an order of the d orbitals can distort a crystal far more than it really does."], "caution": "Some of these results are doubtful; see the notes after them.", "values": {"neel_temperature_K": null, "mean_field_temperature_K": 486, "curie_weiss_temperature_K": -417, "model_keeps_the_order": true, "magnon_bandwidth_meV": 213, "fastest_magnon_speed_km_per_s": 59, "slowest_magnon_speed_km_per_s": 3.9, "mean_spins_with_what_they_induce_μB": {"Ti2": 2.0, "Ti1": 2.0}, "chief_couplings": [{"pair": "Ti2–Ti1", "distance_Å": 3.23, "neighbours": 2, "spins": "opposed", "J_meV": -55.9}, {"pair": "Ti2–Ti2", "distance_Å": 6.45, "neighbours": 2, "spins": "parallel", "J_meV": -20.7}, {"pair": "Ti2–Ti2", "distance_Å": 7.45, "neighbours": 2, "spins": "opposed", "J_meV": -0.24}, {"pair": "Ti1–Ti1", "distance_Å": 6.45, "neighbours": 2, "spins": "parallel", "J_meV": 25.1}, {"pair": "Ti1–Ti1", "distance_Å": 7.45, "neighbours": 2, "spins": "opposed", "J_meV": -0.2}]}, "structure": {"cell": {"a": 6.451, "b": 7.447, "c": 7.452, "alpha": 60.03, "beta": 84.05, "gamma": 85.25}, "sites": [["Rb", "2i", 0.2453, 0.3397, 0.3326], ["Ti", "1a", 0, 0, 0], ["Ti", "1d", 0.5, 0, 0], ["Br", "2i", 0.222, 0.8349, 0.3359], ["Br", "2i", 0.237, 0.3357, 0.8322], ["Br", "2i", 0.2905, 0.8312, 0.8318]], "relaxed_in": "r²SCAN+U+rVV10 (U = 1.4 eV on Ti)", "starting_structure": "a calculated one from the Materials Project"}, "ground_state": {"method": "r²SCAN+U+rVV10", "program": "dft", "energy_above_hull_meV_per_atom": 0, "magnetic_order": "antiferromagnetic"}, "notes_on_the_results": {"notes": ["They are fitted to E = −Σ J e·e over pairs of unit vectors, so a positive J favours parallel spins. There are 7 couplings, out to 7.5 Å, which take in those of longer bonds. Of the couplings, 2 are too small to tell from none, and taken as none. The fit misses the energies by 0.04 meV per spin, where those energies span 110 meV per spin.", "All of one atom's couplings add up to: Ti2 +70.8, Ti1 +162 meV. In such a sum each counts as positive where it favours this order. In the model, parallel spins lie 112 meV per spin above this order, with the structure held.", "In the model this order is stable against every small turn, so no spiral, canting or other order lies lower.", "In a classical Monte Carlo (UppASD) it orders at 42 K, against 486 K in mean field. Its couplings of over a twentieth of the strongest join the spins only into chains. The Monte Carlo's figure then rests on what little holds the order together, and on the shape of the sample that was simulated, so it isn't given as a value. Whether and where the real crystal orders would also depend on quantum fluctuations and on the anisotropy, which is left out.", "The remaining notes are on the crystal's structure and ground state.", "The crystal's relaxation began in space group P6_3/mmc with 10 atoms in the primitive cell, and didn't keep that symmetry."]}, "run_times": {"this_property": ["r²SCAN+U+rVV10 single point, 14 runs (spin-polarised): from 19 s (20 atoms, 18 k-points) to 68 s (40 atoms, 12 k-points) on 16 vCPUs (AMD EPYC), summing to 9.1 min.", "UppASD, classical Heisenberg Monte Carlo temperature scan with the model's ground state and spin waves (4 spins and 12 couplings per cell, supercells of some thousands of spins): 32 s on 16 vCPUs (AMD EPYC).", "Together these used 2.6 vCPU-hours."]}}